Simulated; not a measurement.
{"formula": "Ga2Al3O8", "space_group": "C2/m", "property": "Raman spectrum", "method": {"name": "harmonic modes at Γ, from force constants by displacements in r²SCAN", "program": "The DFT code, with our own scripts for the modes and their symmetries", "known_error": "In our tests on 8 metals, half of 23 measured Raman lines were met within 2.1%, but three were 13 to 15% off."}, "notes": ["Only a few kinds of bond are examined in naming a mode's motion, so it may also stretch others.", "The lines' areas aren't calculated.", "Scattering by magnons is left out.", "The k-points can move a metal's low modes far: in our tests a denser mesh raised one by half in one metal, and made a large imaginary one real in another.", "The remaining notes are on the crystal's structure and ground state.", "r²SCAN can give a metal moments that are too large, or that the real one lacks, and can choose the wrong order."], "caution": "Some of these results are doubtful; see the notes after them.", "structure": {"cell": {"a": 9.738, "b": 5.708, "c": 4.899, "beta": 111.75}, "sites": [["Ga", "4i", 0.3152, 0, 0.8567], ["Al", "2a", 0, 0, 0], ["Al", "4h", 0, 0.2595, 0.5], ["O", "4i", 0.1103, 0, 0.7439], ["O", "4i", 0.3874, 0, 0.2647], ["O", "8j", 0.1095, 0.2364, 0.2554]], "relaxed_in": "r²SCAN", "starting_structure": "a calculated one from the Alexandria database"}, "values": {"lines_allowed_by_symmetry": 18, "strongest_line_cm-1": null, "strongest_line_percent_of_area": null, "strongest_line_efficiency_1e-9_per_cm_per_sr": null, "total_efficiency_1e-9_per_cm_per_sr": null, "lines": [{"frequency_cm-1": 153, "symmetry": "Bg", "kinetic_energy_and_motion": "Ga 79%, O 16%"}, {"frequency_cm-1": 165, "symmetry": "Ag", "kinetic_energy_and_motion": "Ga 79%, O 21%"}, {"frequency_cm-1": 226, "symmetry": "Ag", "kinetic_energy_and_motion": "Ga 86%"}, {"frequency_cm-1": 239, "symmetry": "Bg", "kinetic_energy_and_motion": "O 58%, Al 42%"}, {"frequency_cm-1": 307, "symmetry": "Bg", "kinetic_energy_and_motion": "Al 54%, O 45%"}, {"frequency_cm-1": 324, "symmetry": "Ag", "kinetic_energy_and_motion": "O 85%"}, {"frequency_cm-1": 336, "symmetry": "Bg", "kinetic_energy_and_motion": "O 69%, Al 28%; stretches Al–O"}, {"frequency_cm-1": 425, "symmetry": "Bg", "kinetic_energy_and_motion": "O 65%, Al 32%"}, {"frequency_cm-1": 434, "symmetry": "Ag", "kinetic_energy_and_motion": "O 98%; stretches Al–O"}, {"frequency_cm-1": 471, "symmetry": "Ag", "kinetic_energy_and_motion": "O 93%"}, {"frequency_cm-1": 510, "symmetry": "Bg", "kinetic_energy_and_motion": "O 72%, Al 27%; stretches Al–O"}, {"frequency_cm-1": 525, "symmetry": "Ag", "kinetic_energy_and_motion": "Al 82%"}, {"frequency_cm-1": 561, "symmetry": "Bg", "kinetic_energy_and_motion": "O 85%; stretches Al–O"}, {"frequency_cm-1": 576, "symmetry": "Ag", "kinetic_energy_and_motion": "O 93%; stretches Al–O"}, {"frequency_cm-1": 640, "symmetry": "Ag", "kinetic_energy_and_motion": "O 91%; stretches Ga–O"}, {"frequency_cm-1": 680, "symmetry": "Bg", "kinetic_energy_and_motion": "O 90%; stretches Al–O and Ga–O"}, {"frequency_cm-1": 739, "symmetry": "Ag", "kinetic_energy_and_motion": "O 96%; stretches Ga–O and Al–O"}, {"frequency_cm-1": 785, "symmetry": "Ag", "kinetic_energy_and_motion": "O 99%; stretches Ga–O and Al–O"}], "optical_modes_by_where_symmetry_allows_them": {"Raman": "10Ag + 8Bg", "infrared": "7Au + 11Bu"}}, "ground_state": {"method": "r²SCAN", "program": "dft", "energy_above_hull_meV_per_atom": 94, "magnetic_order": "ferromagnetic"}, "notes_on_the_results": {"notes": ["In r²SCAN the crystal has no gap, so any laser would be in resonance.", "A separate calculation of its harmonic spectrum, by frozen waves, found no imaginary mode at its own wavevectors.", "The remaining notes are on the crystal's structure and ground state.", "The crystal's carriers and moments are those of holes in its anions' p bands. A functional without exact exchange spreads such holes too far, and so can a hybrid on the same symmetric structure. A real crystal would probably trap them, on single anions or in bonds between two, and not be a magnetic metal."]}, "run_times": {"this_property": ["r²SCAN finite-difference Γ-point phonons with their ground state (13 atoms, 750 k-points, spin-polarised): 34 min on 16 vCPUs (Intel Xeon)."]}}